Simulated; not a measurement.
{"formula": "AuSnIrSe3", "space_group": "Cmcm", "property": "electric field gradients and quadrupole couplings", "method": {"name": "r²SCAN", "program": "dft", "known_error": "These runs use's own PAW data, which differ from the ground state's."}, "notes": ["The gradients are for atoms at rest. Vzz is the tensor's principal value of largest size. A coupling is the size of eQVzz/h, for the isotope's tabulated quadrupole moment Q (Stone, IAEA, INDC(NDS)-0833, 2021). A site's number counts its element's sites in the structure's order.", "Spin–orbit coupling is left out, which can move the gradients at and beside Au, Sn and Ir. In our tests it moved some heavy elements' by next to nothing, and Bi's in Bi₂Se₃ by over half."], "caution": "Some of these results are doubtful; see the notes after them.", "structure": {"cell": {"a": 3.79, "b": 15.283, "c": 9.627}, "sites": [["Au", "4c", 0, 0.3065, 0.25], ["Sn", "4c", 0, 0.6759, 0.25], ["Ir", "4a", 0, 0, 0], ["Se", "4c", 0, 0.0457, 0.25], ["Se", "8f", 0, 0.3935, 0.0241]], "relaxed_in": "r²SCAN", "starting_structure": "a calculated one from the Open Quantum Materials Database"}, "values": {"sites": {"Au": {"Vzz_1e21_V_per_m2": -26.5, "asymmetry": 0.85, "Vzz_axis": "along c", "isotope": "197Au", "quadrupole_coupling_size_MHz": 351, "highest_NQR_line_MHz": 195}, "Sn": {"Vzz_1e21_V_per_m2": -14.3, "asymmetry": 0.53}, "Ir": {"Vzz_1e21_V_per_m2": 13.6, "asymmetry": 0.72, "isotope": "191Ir", "quadrupole_coupling_size_MHz": 268, "highest_NQR_line_MHz": 145}, "Se1": {"Vzz_1e21_V_per_m2": -14.3, "asymmetry": 0.64}, "Se2": {"Vzz_1e21_V_per_m2": -6.04, "asymmetry": 0.65}}}, "ground_state": {"method": "r²SCAN", "program": "dft", "energy_above_hull_meV_per_atom": 116, "magnetic_order": "none"}, "notes_on_the_results": {"notes": ["By Löwdin's projections in the DFT code, Au's d orbitals hold 9.70 electrons, and dxy + dx²−y² − (dxz + dyz)/2 − dz² is −0.01, with z along the axis of Vzz. These counts move charge from anions to cations, so they compare only between sites with like neighbours, and to about 0.03 electron. A positive imbalance makes Vzz more positive, but uneven p orbitals, which aren't counted, often outweigh it.", "The gradient at Au is less sure than the known error says. Those of linear gold(I) were 11 to 38% too small, and those of square-planar gold(III) up to 1.9 mm/s off, most of all where the measured one is near zero.", "The gradient at Ir is less sure than the known error says.", "At Sn, Ir, Se1 and Se2, a coarser mesh of k-points may change the gradient by up to a quarter, or by 0.04 × 10²¹ V/m² where it is small.", "Where the asymmetry is near 1, Vzz's sign and axis say little."]}, "run_times": {"this_property": ["r²SCAN single point with electric field gradients (12 atoms, 864 k-points): 86 s on 4 vCPUs (Intel Xeon).", "r²SCAN single point with electric field gradients on a coarser k-mesh as a check (12 atoms, 320 k-points): 49 s on 4 vCPUs (Intel Xeon).", "r²SCAN single point (12 atoms, 320 k-points): 22 s on 16 vCPUs (AMD EPYC).", "Together these used 15 vCPU-minutes."]}}